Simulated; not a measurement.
{"formula": "C6H5ClN6", "space_group": "Pc", "property": "effective masses", "method": {"name": "r²SCAN+rVV10 without spin–orbit coupling or phonons, as the bare bands' conductivity masses, averaged over each edge's carriers at 300 K", "program": "The DFT code and BoltzTraP2 26.3.1", "known_error": "We have no test on crystals of molecules or on bands as narrow as its electrons', whose masses depend strongly on the functional, and whose real carriers often hop as small polarons."}, "notes": ["A carrier's mass is the harmonic mean over directions.", "The distance to the next band is the least at one k-point, among the states within 0.1 eV of the edge.", "Values are capped at 50 mₑ. A heavier mass is only rough, and the interpolation's noise can make it far too light.", "Coordinates of k are in the reciprocal axes of the conventional cell.", "The remaining notes are on the crystal's structure and ground state.", "In a crystal of molecules, the gap in r²SCAN+rVV10 was typically 35 to 45% narrower than by G₀W₀ in our tests."], "caution": "The crystal's structure or ground state is in some doubt; see the notes after the results.", "structure": {"cell": {"a": 3.881, "b": 5.69, "c": 17.493, "beta": 91.25}, "sites": [["C", "2a", 0, 0.0752, 0], ["C", "2a", 0.1632, 0.1177, 0.1363], ["C", "2a", 0.2316, 0.1559, 0.261], ["C", "2a", 0.483, 0.1429, 0.7019], ["C", "2a", 0.7186, 0.4109, 0.9924], ["C", "2a", 0.8119, 0.2106, 0.9496], ["H", "2a", 0.1244, 0.0928, 0.4951], ["H", "2a", 0.568, 0.4385, 0.4744], ["H", "2a", 0.739, 0.4219, 0.6555], ["H", "2a", 0.7418, 0.1682, 0.8912], ["H", "2a", 0.7769, 0.3891, 0.7547], ["N", "2a", 0.0113, 0.1938, 0.0678], ["N", "2a", 0.0881, 0.2442, 0.1982], ["N", "2a", 0.3581, 0.0707, 0.6332], ["N", "2a", 0.421, 0.0321, 0.7695], ["N", "2a", 0.6823, 0.3307, 0.7041], ["N", "2a", 0.837, 0.4005, 0.0638], ["Cl", "2a", 0.1517, 0.6818, 0.8435]], "relaxed_in": "r²SCAN+rVV10", "starting_structure": "a measured one from the Crystallography Open Database"}, "values": {"electron_mass_mₑ": 3.8, "electron_masses_by_direction_mₑ": {"along a": 1.4, "along c": 20, "along b": 49}, "electron_density_of_states_mass_mₑ": 5.7, "effective_density_of_conduction_states_at_300_K_per_cm3": 3.4e+20, "conduction_bottom_at": "zone-boundary point k = (0, 0.5, 0)", "distance_to_the_next_conduction_band_eV": 0.0, "hole_mass_mₑ": 1.9, "hole_masses_by_direction_mₑ": {"along b": 1.2, "along a": 1.4, "along c": "over 50"}, "hole_density_of_states_mass_mₑ": 3.2, "effective_density_of_valence_states_at_300_K_per_cm3": 1.4e+20, "valence_top_at": "zone-boundary point k = (0.5, 0, 0)", "distance_to_the_next_valence_band_eV": 0.0}, "ground_state": {"method": "r²SCAN+rVV10", "program": "dft", "energy_above_hull_meV_per_atom": 253, "magnetic_order": "none"}, "notes_on_the_results": {"notes": ["Holes, whose edge lies at the zone-boundary point k = (0.5, 0, 0): 1.21 mₑ along b, 1.36 along a and 1700 along c, with a harmonic mean of 1.92. Their density-of-states mass, with all bands and valleys, is 3.16 mₑ. At the edge's own wavevector, the next band lies 0.01 eV lower. Among the states within 0.1 eV of the edge, that vertical distance falls to zero.", "The remaining notes are on the crystal's structure and ground state.", "Its volume ends 6% smaller and its cell's a ends 10% shorter than in the measured structure from which it began. The calculation leaves out thermal and zero-point expansion."]}, "run_times": {"this_property": ["r²SCAN+rVV10 single point with band energies, 5 runs (36 atoms, 24 k-points): from 14 s (bands at 48 k-points) to 40 s (bands at 320 k-points) on 16 vCPUs, summing to 2.3 min.", "BoltzTraP2, band interpolation and Boltzmann transport (36 atoms, 4 bands, 508 irreducible k-points): 5 s on 4 vCPUs (AMD EPYC).", "Together these used 37 vCPU-minutes."]}}